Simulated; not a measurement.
{"formula": "Sn4Bi3", "space_group": "R-3m", "property": "Mössbauer parameters", "of": {"nucleus": "119Sn"}, "method": {"name": "r²SCAN+rVV10", "program": "dft", "known_error": "In our tests its isomer shifts missed 27 measured ones by 0.12 mm/s on average, and its splittings were typically a quarter off, and too large for tin(II)."}, "notes": ["The parameters are for atoms at rest. Velocities are for the γ ray of 23.87 keV. The splitting has the sign of eQVzz, for the excited level's tabulated quadrupole moment Q of −132 mb (Stone, IAEA, INDC(NDS)-0833, 2021). A site's number counts its element's sites in the structure's order.", "The isomer shift is against CaSnO₃ or SnO₂, from the density at the nucleus by a straight line that is fitted to the measured shifts of 27 sites. How well it ranks similar crystals hasn't been tested.", "Spin–orbit coupling is left out, which can move the gradients at and beside Sn and Bi. In our tests it moved some heavy elements' by next to nothing, and Bi's in Bi₂Se₃ by over half."], "structure": {"cell": {"a": 4.432, "c": 37.944}, "sites": [["Sn", "6c", 0, 0, 0.143], ["Sn", "6c", 0, 0, 0.2861], ["Bi", "3a", 0, 0, 0], ["Bi", "6c", 0, 0, 0.4311]], "relaxed_in": "r²SCAN+rVV10", "starting_structure": "a calculated one from the Alexandria database"}, "values": {"sites": {"Sn1": {"isomer_shift_mm_per_s": 2.53, "quadrupole_splitting_mm_per_s": 0.1, "Vzz_1e21_V_per_m2": -1.22, "asymmetry": 0, "Vzz_axis": "along c"}, "Sn2": {"isomer_shift_mm_per_s": 2.77, "quadrupole_splitting_mm_per_s": -0.01, "Vzz_1e21_V_per_m2": 0.174, "asymmetry": 0, "Vzz_axis": "along c"}}, "mean_isomer_shift_mm_per_s": 2.65}, "ground_state": {"method": "r²SCAN+rVV10", "program": "dft", "energy_above_hull_meV_per_atom": 79, "magnetic_order": "none"}, "notes_on_the_results": {"notes": ["By Löwdin's projections, Sn1's valence shell holds 1.58 s and 2.42 p electrons, of which the p orbital along the axis of Vzz holds 0.82 electrons, and the two across it 0.80 each on average; Sn2's valence shell holds 1.68 s and 2.29 p electrons, of which the p orbital along the axis of Vzz holds 0.76 electrons, and the two across it 0.77 each on average. These counts move charge from anions to cations, so they compare only between sites with like neighbours, and to about 0.03 electron. In our tests an imbalance of under 0.2 electron followed the gradient poorly. In a few test crystals an s electron was worth about +3.6 mm/s of shift, and a p electron −0.4.", "The remaining notes are on the crystal's structure and ground state.", "The crystal's relaxation began in space group C2/m with 7 atoms in the primitive cell, and ended within 0.03 Å of the higher symmetry of space group R-3m."]}, "run_times": {"this_property": ["r²SCAN+rVV10 single point with electric field gradients, 2 runs (7 atoms): 12 s (1,024 k-points) and 14 s (2,000 k-points) on 16 vCPUs (Intel Xeon).", "r²SCAN+rVV10 single point (7 atoms, 432 k-points): 31 s on 4 vCPUs (Intel Xeon).", "Together these used 9.0 vCPU-minutes."]}}